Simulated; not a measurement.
{"property": "core-level binding energies and their shifts (XPS)", "surface": "bare RuAl(110)", "species": "Ta(NMe2)5 (pentakis(dimethylamido)tantalum), adsorbed whole. 2 of its N are each bonded to 1 Ru of the surface; 4 of its H are each bonded to 1 Ru of the surface; its Ta is bonded to 2 Al of the surface; 4 of its C are each bonded to 1 Ru of the surface.", "structure_from": "r²SCAN+rVV10 in our DFT code relaxed it, after a search with a learned potential. It's the lowest structure found in which the adsorbate stays whole, but the search also met a lower product of a reaction. In that functional it lies at -1.82 eV from the clean slab and the free adsorbate.", "series": ["Core levels after adsorption of compounds of Ta on bare RuAl(110), changing the ligands", "Core levels after adsorption of Ta(NMe2)5 on bare silicides and aluminides, changing the compound"], "slab": "The slab was cut from the bulk crystal, with 4 atomic layers. The lowest 2 are held at the bulk's places. Here its cell has 32 Ru, 32 Al, Ta, 10 C, 5 N and 30 H in all, on 1.00 nm², which makes 1.00 of the added species per nm².", "definition": "A binding energy is the energy that takes one electron out of that atom's core shell, with the other electrons relaxed and the nuclei held, as in the main line of an X-ray photoelectron spectrum (XPS). It counts from the Fermi level. For a shift from a gas, the clean face's work function is added. A shift is this line less the other, so that a positive one is a higher binding energy. Its initial-state part is the change in the depth of the shell's Kohn–Sham level without a hole, and its final-state part is the rest, which is negative where the hole is better screened. Satellites, multiplets and vibrations are left out.", "method": "Plane-wave PAW DFT in VASP 6.6.1, in r²SCAN, RPBE and PBEsol, all on that one structure, with a cutoff of 450 eV, real-space projectors, Gaussian smearing of 0.15 eV, a Γ-centred 3×3 mesh, and the Coulomb kernel cut off across the vacuum. The PAW files are Ru, Al_GW, Ta_pv, C, N_GW and H. Each energy is the difference of two self-consistent total energies, with and without the hole (ΔSCF). The hole is spherical and has no spin, and the rest of the core is frozen. The runs have no spin. The electron goes to the Fermi level. Our own classical correction, for a charge and its mirror image with the calculated dipole, takes out the repulsion of the hole's periodic images. Charges are Bader's, from critic2, and count the hole's own. They're only a rough guide to a shift, since a hole makes its atom's basin swell, and the border between two atoms of one element moves easily. So a species' gain of Bader electrons overstates what the hole draws from the slab, most of all where its atom is bonded to the surface. A bond here is a distance within about 0.4 Å of the sum of two covalent radii.", "scale": "The calculation gives only differences, so each functional is made to match one measured line of each element, which no shift depends on: Ta 4f7/2 at 21.6 eV from the Fermi level in tantalum (as given by the X-Ray Data Booklet); N 1s at 405.52 eV in NH3 gas (as given by Jana and Herbert, 2023); C 1s at 290.84 eV in CH4 gas (as given by Wang and Chong, 2025); Ru 3d5/2 at 280 eV from the Fermi level in ruthenium (as given by the X-Ray Data Booklet); Al 2p3/2 at 72.7 eV from the Fermi level in aluminium (as given by Preobrajenski et al., 2021).", "known_errors": "Our lab check was on faces of metals, clean and with atoms or small molecules. r²SCAN missed 19 measured shifts of the substrate's own top atoms by 0.07 eV on average, or 20% of their mean size (RPBE by 0.06 eV and PBEsol by 0.06 eV), and by 0.1 at most, and had the right sign in 15 of the 15 of 0.2 eV or more. It missed 34 binding energies by 0.20 eV on average, or 0.05% (RPBE by 0.26 eV and PBEsol by 0.27 eV), and by 0.7 at most. In a change of those from one species or surface to another it missed by 0.29 eV, or 23% of the changes' mean size. That met our own marks. It had no case like this one, with such a species on this sort of substrate, so these values' errors may be larger. A transition metal's own line in a compound is less sure: r²SCAN missed 6 measured shifts of Ti, Cr, Fe and Co between gases by 0.45 eV on average, or 18% (HSE06 by 0.30 eV). The scale of Ta, Ru and Al is set in a metallic crystal, and carries over to other materials less well. On such scales r²SCAN's binding energies of gases were off from measurements by -0.1 to +0.1 eV for Sn, -1.2 to -0.3 eV for Ti, -1.1 to -0.3 eV for Cr, +0.3 to +0.4 eV for Fe and +0.2 to +0.9 eV for Co (at most 0.3%), and no other element was tested. A distance between such a line and another element's has that error too, and shifts between like compounds should be surer. On the molecules by which we chose the PAW files, r²SCAN's shifts differed on average from those of all-electron PySCF, whose whole core relaxes, by 0.19 eV for Ta (6%; 3 molecules; 0.07 eV in the final-state part alone), 0.04 eV for N (1%; 8 molecules; 0.02 eV in the final-state part alone), 0.05 eV for C (1%; 10 molecules; 0.03 eV in the final-state part alone), 0.34 eV for Ru (5%; 3 molecules; 0.07 eV in the final-state part alone) and 0.15 eV for Al (6%; 6 molecules; 0.09 eV in the final-state part alone). In tests on Al, Cu or Ru, a line moved by 0.02 eV on average and 0.07 at most with the holes twice as far apart, at the same coverage (6 holes, in PBEsol); by 0.01 eV on average and 0.02 at most with a finer k-mesh (6 holes, in PBEsol); by 0.04 eV on average and 0.14 at most with a cutoff of 600 eV and exact projectors (6 holes, in r²SCAN). At the top of a tall species the holes' distance moved one by 0.11 eV. No thicker slab of a metal was tested. No shift of a surface species from a free molecule was checked against measurements, and such a one also has the error of the face's vacuum level. The lines are for this coverage, and include the field of the species in the other cells. In three PBEsol tests outside metals, a quarter of the coverage moved a line by 0.14 to 0.37 eV, or 14 to 27% of the species' change to the vacuum level. A line also depends on its structure: bonds 0.02 Å shorter moved one molecule's Hf 4f by 0.22 eV.", "substrate": {"about": "Its own lines are of a hole in a supercell of 128 atoms of the bulk crystal, at the slab's calculated lattice. The scales' crystals have lattices of their own, so even a pure metal's line can differ a little from the one that sets its scale.", "binding_energy_eV": {"Ru 3d5/2": {"r²SCAN": 278.67, "RPBE": 278.71, "PBEsol": 278.68}, "Al 2p3/2": {"r²SCAN": 71.62, "RPBE": 71.71, "PBEsol": 71.67}}, "clean_face's_work_function_eV": {"r²SCAN": 4.75, "RPBE": 4.58, "PBEsol": 4.8}, "work_function_with_the_species_in_r²SCAN_eV": 3.15}, "lines": [{"line": "Ta 4f7/2", "atom": "Ta1", "which_is": "Ta in Ta(NMe2)5, bonded to 5 N, and to 2 Al of the surface", "atoms_like_it_with_itself": 1, "bond_lengths_ang": {"N": [2.05, 2.1, 2.1, 2.24, 2.24], "surface Al": [3.17, 3.17]}, "height_over_the_clean_face's_outermost_heavy_atom_ang": 2.7, "binding_energy_eV": {"r²SCAN": 24.43, "RPBE": 24.16, "PBEsol": 24.05}, "shifts": [{"from": "free Ta(NMe2)5's Ta bonded to 5 N", "eV": {"r²SCAN": -0.2, "RPBE": -0.27, "PBEsol": -0.05}, "initial-state_part_in_r²SCAN_eV": 2.23, "final-state_part_in_r²SCAN_eV": -2.43}], "in_r²SCAN": {"bader_charge_without_and_with_the_hole_e": [2.34, 1.85], "species'_gain_of_bader_electrons_with_the_hole": 1.09, "correction_for_the_hole's_images_already_included_eV": 0.0}}, {"line": "N 1s", "atom": "N2", "which_is": "N in Ta(NMe2)5, bonded to 2 C and Ta, and to Ru of the surface", "atoms_like_it_with_itself": 2, "bond_lengths_ang": {"C": [1.47, 1.47], "Ta": [2.24], "surface Ru": [2.19]}, "height_over_the_clean_face's_outermost_heavy_atom_ang": 2.4, "binding_energy_eV": {"r²SCAN": 398.51, "RPBE": 398.54, "PBEsol": 398.71}, "shifts": [{"from": "free Ta(NMe2)5's N bonded to 2 C and Ta (the mean of 5 such atoms, at 402.88 eV in r²SCAN, which lie from 402.74 to 403.32)", "eV": {"RPBE": 0.29, "PBEsol": 0.46}, "initial-state_part_in_r²SCAN_eV": 2.5, "final-state_part_in_r²SCAN_eV": -2.13}], "in_r²SCAN": {"bader_charge_without_and_with_the_hole_e": [-1.19, -1.17], "species'_gain_of_bader_electrons_with_the_hole": 0.7, "correction_for_the_hole's_images_already_included_eV": -0.01}}, {"line": "C 1s", "atom": "C3", "which_is": "C in Ta(NMe2)5, bonded to 3 H and N, and to Ru of the surface", "atoms_like_it_with_itself": 4, "bond_lengths_ang": {"H": [1.1, 1.11, 1.12], "N": [1.45], "surface Ru": [2.57]}, "height_over_the_clean_face's_outermost_heavy_atom_ang": 2.6, "binding_energy_eV": {"r²SCAN": 285.05, "RPBE": 285.05, "PBEsol": 285.07}, "shifts": [{"from": "free Ta(NMe2)5's C bonded to 3 H and N", "eV": {"r²SCAN": -0.87, "RPBE": -0.96, "PBEsol": -0.78}, "initial-state_part_in_r²SCAN_eV": 1.72, "final-state_part_in_r²SCAN_eV": -2.59}], "in_r²SCAN": {"bader_charge_without_and_with_the_hole_e": [0.25, -0.8], "species'_gain_of_bader_electrons_with_the_hole": 0.62, "range_of_the_like_atoms'_initial-state_shifts_from_this_one_eV": [0.0, 0.17], "correction_for_the_hole's_images_already_included_eV": -0.01}}, {"line": "N 1s", "atom": "N4", "which_is": "N in Ta(NMe2)5, bonded to 2 C and Ta", "atoms_like_it_with_itself": 3, "bond_lengths_ang": {"C": [1.45, 1.46], "Ta": [2.1]}, "height_over_the_clean_face's_outermost_heavy_atom_ang": 3.1, "binding_energy_eV": {"r²SCAN": 397.86, "RPBE": 397.89, "PBEsol": 398.07}, "shifts": [{"from": "free Ta(NMe2)5's N bonded to 2 C and Ta (the mean of 5 such atoms, at 402.88 eV in r²SCAN, which lie from 402.74 to 403.32)", "eV": {"r²SCAN": -0.28, "RPBE": -0.36, "PBEsol": -0.18}, "initial-state_part_in_r²SCAN_eV": 1.84, "final-state_part_in_r²SCAN_eV": -2.12}], "in_r²SCAN": {"bader_charge_without_and_with_the_hole_e": [-1.22, -1.18], "species'_gain_of_bader_electrons_with_the_hole": 0.74, "range_of_the_like_atoms'_initial-state_shifts_from_this_one_eV": [-0.06, 0.0], "correction_for_the_hole's_images_already_included_eV": -0.02}}, {"line": "C 1s", "atom": "C5", "which_is": "C in Ta(NMe2)5, bonded to 3 H and N", "atoms_like_it_with_itself": 6, "bond_lengths_ang": {"H": [1.08, 1.1, 1.1], "N": [1.47]}, "height_over_the_clean_face's_outermost_heavy_atom_ang": 3.2, "binding_energy_eV": {"r²SCAN": 285.51, "RPBE": 285.48, "PBEsol": 285.47}, "shifts": [{"from": "free Ta(NMe2)5's C bonded to 3 H and N", "eV": {"r²SCAN": -0.41, "RPBE": -0.52, "PBEsol": -0.38}, "initial-state_part_in_r²SCAN_eV": 1.53, "final-state_part_in_r²SCAN_eV": -1.94}], "in_r²SCAN": {"bader_charge_without_and_with_the_hole_e": [0.29, -0.79], "species'_gain_of_bader_electrons_with_the_hole": 0.64, "range_of_the_like_atoms'_initial-state_shifts_from_this_one_eV": [-0.06, 0.02], "correction_for_the_hole's_images_already_included_eV": -0.02}}, {"line": "Ru 3d5/2", "atom": "Ru6", "which_is": "surface Ru bonded to H, 6 Al and 4 Ru, and to C of the species", "atoms_like_it_with_itself": 4, "bond_lengths_ang": {"H": [1.96], "Al": [2.56, 2.56, 2.57, 2.59, 2.59, 2.63], "Ru": [2.95, 2.96, 3.02, 3.09], "species C": [2.56]}, "height_over_the_clean_face's_outermost_heavy_atom_ang": 0.0, "binding_energy_eV": {"r²SCAN": 278.63, "RPBE": 278.66, "PBEsol": 278.66}, "shifts": [{"from": "the substrate's own line", "eV": {"r²SCAN": -0.04, "RPBE": -0.05, "PBEsol": -0.03}, "initial-state_part_in_r²SCAN_eV": 0.06, "final-state_part_in_r²SCAN_eV": -0.1}], "in_r²SCAN": {"bader_charge_without_and_with_the_hole_e": [-1.71, -1.54], "correction_for_the_hole's_images_already_included_eV": 0.0}}, {"line": "Al 2p3/2", "atom": "Al7", "which_is": "surface Al bonded to 6 Ru and 4 Al, and to Ta of the species", "atoms_like_it_with_itself": 2, "bond_lengths_ang": {"Ru": [2.51, 2.52, 2.53, 2.56, 2.56, 2.64], "Al": [2.85, 2.93, 2.97, 2.97], "species Ta": [3.17]}, "height_over_the_clean_face's_outermost_heavy_atom_ang": -0.1, "binding_energy_eV": {"r²SCAN": 71.69, "RPBE": 71.8, "PBEsol": 71.79}, "shifts": [{"from": "the substrate's own line", "eV": {"r²SCAN": 0.07, "RPBE": 0.1, "PBEsol": 0.12}, "initial-state_part_in_r²SCAN_eV": 0.25, "final-state_part_in_r²SCAN_eV": -0.18}], "in_r²SCAN": {"bader_charge_without_and_with_the_hole_e": [1.76, 0.31], "correction_for_the_hole's_images_already_included_eV": 0.0}}, {"line": "Ru 3d5/2", "atom": "Ru8", "which_is": "surface Ru bonded to 6 Al and 4 Ru, and to N of the species", "atoms_like_it_with_itself": 2, "bond_lengths_ang": {"Al": [2.53, 2.56, 2.64, 2.68, 2.71, 2.84], "Ru": [2.86, 3.09, 3.14, 3.23], "species N": [2.19]}, "height_over_the_clean_face's_outermost_heavy_atom_ang": 0.3, "binding_energy_eV": {"r²SCAN": 279.02, "RPBE": 279.03, "PBEsol": 279.02}, "shifts": [{"from": "the substrate's own line", "eV": {"r²SCAN": 0.35, "RPBE": 0.32, "PBEsol": 0.34}, "initial-state_part_in_r²SCAN_eV": 0.42, "final-state_part_in_r²SCAN_eV": -0.07}], "in_r²SCAN": {"bader_charge_without_and_with_the_hole_e": [-1.37, -1.26], "correction_for_the_hole's_images_already_included_eV": 0.0}}], "agreement_of_the_functionals": {"shifts_whose_sign_they_agree_on": 5, "shifts_whose_sign_they_disagree_on": 0, "other_shifts_within_0.1_eV_of_zero_in_one_or_more": 3, "their_mean_span": "0.12 eV, or 38% of the shifts' mean size"}, "clean_face's_top_atoms'_binding_energies_in_r²SCAN_eV": ["Ru bonded to 6 Al and 4 Ru, 0.0 Å deep: 278.53", "Al bonded to 6 Ru and 4 Al, 0.0 Å deep: 71.71", "Al bonded to 8 Ru and 6 Al, 2.1 Å deep: 71.68", "Ru bonded to 8 Al and 6 Ru, 2.1 Å deep: 278.81"], "structure": {"about": "In Å, with z along the outward normal. The atoms with lines are numbered, and the rest of the species and the slab's nearest atoms follow.", "cell_ang": [[11.907, 0.0, 0.0], [-5.954, 8.42, 0.0], [0.0, 0.0, 23.0]], "atoms": ["Ta1 0.00 0.00 0.00", "N2 -0.72 -2.10 -0.34", "C3 -2.74 1.76 -0.19", "N4 -1.97 0.65 0.34", "C5 -0.15 -3.21 0.45", "Ru6 2.97 -2.15 -2.71", "Al7 1.48 -0.07 -2.80", "Ru8 0.11 2.03 -2.44", "C 0.13 3.21 0.44", "N 0.71 2.10 -0.34", "C 2.16 2.33 -0.26", "H 0.42 4.17 0.00", "H -0.95 3.16 0.47", "H 0.51 3.18 1.48", "H 2.73 1.52 -0.78", "H 2.53 2.30 0.77", "H 2.41 3.33 -0.63", "C -2.82 0.09 1.39", "H -3.16 0.88 2.08", "H -2.31 -0.67 1.96", "H -3.73 -0.34 0.95", "H -2.13 2.31 -0.95", "H -2.96 2.51 0.59", "H -3.73 1.43 -0.56", "C 2.73 -1.77 -0.19", "N 1.97 -0.65 0.33", "C 2.83 -0.10 1.38", "H 2.12 -2.32 -0.96", "H 2.95 -2.52 0.59", "H 3.72 -1.45 -0.57", "H 3.17 -0.88 2.07", "H 2.32 0.67 1.95", "H 3.74 0.33 0.93", "C -0.53 1.04 2.91", "N 0.00 0.00 2.05", "C 0.54 -1.04 2.91", "H -1.07 1.79 2.34", "H 0.29 1.54 3.45", "H -1.21 0.63 3.67", "H -0.27 -1.54 3.45", "H 1.08 -1.79 2.34", "H 1.22 -0.63 3.66", "C -2.17 -2.32 -0.27", "H 0.94 -3.17 0.47", "H -0.52 -3.17 1.48", "H -0.44 -4.17 0.01", "H -2.42 -3.32 -0.65", "H -2.55 -2.29 0.76", "H -2.74 -1.50 -0.79", "Ru -2.97 2.14 -2.71", "Ru -2.95 -2.13 -2.69", "Ru 2.95 2.12 -2.69", "Ru -0.11 -2.04 -2.44", "Ru 0.00 0.00 -4.83", "Ru 2.97 0.00 -4.83", "Al 1.44 -4.20 -2.78", "Al -1.48 0.06 -2.80", "Al 1.47 -2.11 -4.80", "Al 1.45 4.27 -2.84", "Al 4.51 4.14 -2.84", "Al 4.46 -2.11 -4.83", "Al 4.51 -4.23 -2.78", "Al 4.45 0.02 -2.78", "Al 1.47 2.09 -4.78", "Al 7.46 -0.03 -2.78", "Al -1.47 2.10 -4.80", "Ru 2.98 -4.21 -4.82", "Ru 5.93 -2.07 -2.75", "Ru 5.98 2.06 -2.75", "Ru -0.01 4.19 -4.85"]}, "run_times": ["the ground state of a slab in VASP, in PBEsol and then RPBE and then r²SCAN (110 atoms): 1,061 s on 16 vCPUs (AMD EPYC).", "a core hole of a slab in VASP, in PBEsol and then RPBE and then r²SCAN, 8 runs (110 atoms): 893 to 1,859 s each on 16 vCPUs (AMD EPYC, Intel Xeon)."]}